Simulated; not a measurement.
{"fragment": "NH", "formula": "HN", "face": "W(110)", "about": "Part of a network of reactions for the thermal atomic layer deposition of W on itself. The slab was cut from the crystal at rev-vdW-DF2's lattice (a = 3.172 Å), and is 6.7 Å thick, with its lowest 50% of atoms held. In rev-vdW-DF2's tests of this slab with Cl, CO and an adatom, a finer k-mesh than the energies' moved an energy of adsorption by up to 0.04 eV (2.1%), a wider cell (where the site was the same) by 0.010 eV (0.5%), and more held layers by 0.02 eV (0.8%), where the percentages are of those energies' mean size.", "method": "Plane-wave PAW DFT. rev-vdW-DF2 made the structures and vibrations, from starts that learned potentials proposed, and r²SCAN+rVV10, optB88-vdW and RPBE are single points on those structures. optB88-vdW is close kin to rev-vdW-DF2, so their agreement shows little, and RPBE has no dispersion, so it binds large fragments too weakly. A star marks what is adsorbed. Each fragment is alone in its cell on a clean face, where a film that grows is crowded and rough. Energies are electronic, with no zero-point energy unless they say so. The slab is W64, with its lowest 32 atoms held, in a cell of 1.14 nm² by 22.5 Å, with a dipole correction. Its k-mesh is 3×3 for structures and 3×3 for energies, which are extrapolated from a Gaussian smearing of 0.2 eV. Each energy had a search for lower electronic states. rev-vdW-DF2's also tested for a magnet, and the other methods have spin only where it found one. Free molecules and solids were relaxed in rev-vdW-DF2 too, in cells and meshes of their own, and each method has one cutoff for them and the slab. Atoms count as bonded within 1.22 times the sum of their covalent radii plus 0.1 Å, and hollows of different stacking aren't told apart. Wavenumbers are with the slab held still, so by the reduced mass the stretch of a bond to one of its atoms is too low, by up to about half where that atom is much the lighter.", "search": "The learned potential PET-MAD relaxed 32 starts, which were made by docking it at random sites. It then tried 16 changes to the lowest. Another learned potential relaxed 48 more starts. DFT relaxed 3 of the proposed structures.", "known_errors": ["Against 9 binding energies of H, O and small molecules on Ru, Rh and Ir, derived from measurements, the mean absolute error was 0.33 eV (29% of the mean size) in rev-vdW-DF2, 0.49 (43%) in r²SCAN+rVV10, 0.33 (29%) in optB88-vdW and 0.29 (25%) in RPBE. In rev-vdW-DF2, all of them were too strong. RPBE's error is mostly that of NH₃ and two alkanes, which it binds too weakly or not at all. In rev-vdW-DF2, 7 differences between them of over 0.2 eV (0.61 on average) were 25% off, and 100% had the right sign. So rev-vdW-DF2 missed our pass mark (0.2 eV and 25%, with differences under 50% off and 85% right in sign). Trends between faces are barely tested. No measured case had a halogen, a precursor or a large ligand, or was on Mo or a compound.", "A random 75 early fragments were searched again, about three times as hard and from another seed. In rev-vdW-DF2 that found a state over 0.1 eV lower (3% of a mean formation energy) in 6 of them, by at most 0.8 eV. The larger ones among them had had about 50 to 65 starts on PET-MAD, where later ones have 112."], "formation_energy_eV": {"reaction": "NH3(g) → NH* + H2(g)", "rev-vdW-DF2": -1.6, "r²SCAN+rVV10": -1.72, "optB88-vdW": -1.6, "RPBE": -1.11, "range": "0.61 eV, 40% of their mean size (0.12 eV without RPBE)", "signs": "agree"}, "in_rev-vdW-DF2": {"bonded": "N to 3 W", "bonds_to_the_slab_Å": {"N1–W(s)": [2.11, 2.11, 2.11]}, "own_bonds_Å": {"N1–H2": 1.02}, "bader_charge_e": -0.97, "bader_charges_e": {"N1": -1.36, "H2": 0.39}, "work_function_eV": {"clean": 5.02, "with_it": 4.76}, "d_band_centre_of_the_bonded_atoms_when_clean_eV": 0.0, "largest_move_of_a_slab_atom_Å": 0.09, "wavenumbers_cm-1": "287 374 544 677 719 3381", "poses_and_their_eV_above_it_on_the_structures_mesh": [["N to 3 W", 0.0], ["N to 4 W", 0.08]], "structure_Å": "N1 0.00 0.00 1.28; H2 0.04 -0.03 2.31; W(s) -0.43 -1.66 0.05; W(s) -1.39 0.98 0.04; W(s) 1.42 0.96 0.05"}, "run_times": ["a search for a fragment's poses with the learned potential PET-MAD (66 atoms): 72 s on 16 vCPUs (Intel Xeon).", "relaxations with a learned potential, and not DFT (66 atoms): 6 s on one shared H100.", "rev-vdW-DF2 relaxation of a slab, 4 runs (64 to 66 atoms): 73 to 154 s each on 16 vCPUs (AMD EPYC, Intel Xeon).", "rev-vdW-DF2 single point on a slab, with a search for lower electronic states, 4 runs (64 to 66 atoms): 35 to 337 s each on 16 vCPUs (AMD EPYC).", "r²SCAN+rVV10 single point on a slab, with a search for lower electronic states, 2 runs (64 to 66 atoms): 113 to 196 s each on 16 vCPUs (AMD EPYC, Intel Xeon).", "optB88-vdW single point on a slab, with a search for lower electronic states, 2 runs (64 to 66 atoms): 75 to 118 s each on 16 vCPUs (AMD EPYC, Intel Xeon).", "RPBE single point on a slab, with a search for lower electronic states, 2 runs (64 to 66 atoms): 36 to 71 s each on 16 vCPUs (AMD EPYC, Intel Xeon).", "rev-vdW-DF2 force constants of an adsorbate by finite differences in the DFT code (66 atoms): 551 s on 16 vCPUs (Intel Xeon)."]}